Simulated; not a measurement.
{"formula": "Co2AlGe", "space_group": "Fm-3m", "property": "magnetic moments under pressure", "method": {"name": "r²SCAN, from cells of slightly less and more volume with the shape and atoms relaxed, at 0 K", "program": "dft", "known_error": "In our tests of r²SCAN on three strongly magnetic metals, the net moment's fall with pressure was within 12% of the measured one in two of them, but three times too small in YFe₂, and in 29 crystals whose d ln m/d ln V was 1 or more, another meta-GGA found no magnetic order in half, and typically differed by a factor of two in the rest."}, "notes": ["The remaining notes are on the crystal's structure and ground state.", "r²SCAN puts the magnetic metals Cr, Fe and Co too low in energy beside many of their compounds, so one that has been made can seem unstable, most of all where that element is among its competing phases.", "r²SCAN can give a metal moments that are too large, or that the real one lacks, and can choose the wrong order."], "structure": {"cell": {"a": 5.687}, "sites": [["Co", "8c", 0.25, 0.25, 0.25], ["Al", "4a", 0, 0, 0], ["Ge", "4b", 0.5, 0.5, 0.5]], "relaxed_in": "r²SCAN", "starting_structure": "a calculated one from the Alexandria database"}, "values": {"log_moment_slope_with_log_volume": 1.16, "hydrostatic_bulk_modulus_GPa": 196}, "ground_state": {"method": "r²SCAN", "program": "dft", "energy_above_hull_meV_per_atom": 56, "magnetic_order": "ferromagnetic"}, "notes_on_the_results": {"notes": ["With 2% less and more volume (steps of 0.02 in ln V), and the shape and atoms relaxed, in the same magnetic order, the pressure changes by +4.09 and −3.73 GPa, which is a bulk modulus of 196 GPa.", "The integral of the spin density's size, which is 0.47 μB per atom, changes by −2.29% when squeezed and by +2.35% when stretched, so d ln m/d ln V is 1.16. The net moment changes by −0.024 and +0.025 μB per formula unit."]}, "run_times": {"this_property": ["r²SCAN relaxation in a fixed cell, 3 runs (4 atoms, 17×17×17 k-mesh, spin-polarised, 1 step): 7 to 8 s each on 16 vCPUs (AMD EPYC), summing to 23 s."]}}